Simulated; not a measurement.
{"formula": "MgThNpO6", "space_group": "P-31c", "property": "Mössbauer parameters", "of": {"nucleus": "237Np"}, "method": {"name": "r²SCAN", "program": "dft", "known_error": "In our tests its isomer shifts missed 6 measured ones by 6 mm/s on average, of a range of 92."}, "notes": ["The parameters are for atoms at rest. They are calculated with harder PAW data than usual. Velocities are for the γ ray of 59.54 keV. They are calculated without the U, on the structure and in the magnetic order that r²SCAN+U gave. The coupling is eQVzz, for the ground level's tabulated quadrupole moment Q of +3886 mb (Stone, IAEA, INDC(NDS)-0833, 2021).", "The isomer shift is against NpAl₂, from the density at the nucleus by a straight line that is fitted to the measured shifts of 6 sites. So few sites, of which only one is in a metal, make the known error itself unsure. The one of Np(VI) was missed by 16 mm/s when it was left out of the fit. We haven't compared this nucleus's calculated couplings with measured ones.", "Spin–orbit coupling is left out, which can move the gradients at and beside Th and Np. In our tests it moved some heavy elements' by next to nothing, and Bi's in Bi₂Se₃ by over half.", "The gradients are those of the magnetic state, whose order, uneven filling of the orbitals or slight distortion can give a site a gradient or an asymmetry that the structure's symmetry forbids.", "The line was fitted to shifts from −57 to +35 mm/s, so one outside that range may be further off.", "The remaining notes are on the crystal's structure and ground state.", "The ground state's moments on neptunium are the spins alone, without the orbital moments that spin–orbit coupling brings. The real moments on neptunium, and their order, may be quite different, or they may vanish.", "With spin–orbit coupling a gap in r²SCAN+U is usually too narrow, so it needn't be nearer the real one than the gap without.", "r²SCAN+U can choose the wrong magnetic order, or give one to a crystal that really has none."], "caution": "The crystal's structure or ground state is in some doubt; see the notes after the results.", "structure": {"cell": {"a": 5.382, "c": 10.079}, "sites": [["Mg", "2c", "1/3", "2/3", 0.25], ["Th", "2b", 0, 0, 0], ["Np", "2d", "2/3", "1/3", 0.25], ["O", "12i", 0.0052, 0.3532, 0.638]], "relaxed_in": "r²SCAN+U (U = 1 eV on Np)", "starting_structure": "a calculated one from the Alexandria database"}, "values": {"sites": {"Np": {"isomer_shift_mm_per_s": -63, "quadrupole_coupling_mm_per_s": null}}}, "ground_state": {"method": "r²SCAN+U", "program": "dft", "energy_above_hull_meV_per_atom": 67, "magnetic_order": "antiferromagnetic", "kind_of_order_is_decided_in_this_method": false}, "notes_on_the_results": {"notes": ["At Np the calculation gives a quadrupole coupling eQVzz of +34.49 mm/s, from Vzz = +17.6 along c and η = 0, with Vzz in 10²¹ V/m².", "No quadrupole coupling is given as a value, since the f shell may be partly filled, and this calculation can't be relied on for which of its orbitals are filled.", "No hyperfine field is given, since at Np it usually comes mostly from the 5f electrons' orbital moment, which needs spin–orbit coupling.", "The remaining notes are on the crystal's structure and ground state.", "The magnetic order is undecided, since the lowest states are too close to rank with confidence.", "The electrons with a U may settle in several states, and this is the lowest that a search found in this cell."]}, "run_times": {"this_property": ["r²SCAN single point (18 atoms, 48 k-points, spin-polarised): 16 s on 4 vCPUs (AMD EPYC).", "r²SCAN single point (18 atoms, 196 k-points, spin-polarised): 46 s on 16 vCPUs (Intel Xeon).", "r²SCAN single point with electric field gradients (18 atoms, 196 k-points, spin-polarised, 800 eV cutoff): 99 s on 16 vCPUs (Intel Xeon).", "Together these used 40 vCPU-minutes."]}}